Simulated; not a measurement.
{"formula": "SrPt5Sb2", "space_group": "Immm", "property": "relaxed structure and formation energy", "method": {"name": "r²SCAN", "program": "our DFT code", "known_error": "On compounds other than oxides and halides in our tests, it missed measured formation enthalpies by 0.06 eV per atom and volumes by 1.6% on average. Its competing phases and elements may have used any of our builds. Put on one zero, their energies agreed within 0.13 meV per atom in nine of ten, but about one magnetic run in fifty ended in another state."}, "notes": ["A learned potential took the relaxation's first steps, and DFT finished it. No distortion of lower symmetry was looked for, except any that an order of spins or orbitals brings, so the crystal may be unstable against one.", "The values with spin–orbit coupling rest on a further run, with no atom moved. All the others leave it out. In our tests on six compounds, our DFT code and VASP differed by 0.01 eV per atom on average in the coupling's effect on the formation energy.", "The hull is built from a list of measured and predicted phases of these elements, in the same method. Most of those were relaxed by a learned potential and then loosely by DFT, which in a few left the potential's cell as it was.", "In our tests the cohesive energies of 22 transition metals missed by 0.4 eV per atom on average, and a compound carries its elements' errors in proportion.", "The states at the Fermi level are averaged over about 0.1 eV.", "A label such as Pt1 counts that element's sites, in the structure's order.", "The formation energy is relative to fcc Sr (ferromagnetic in r²SCAN, unlike the real metal; the moments lower that metal by about 8 meV per Sr atom), fcc Pt and rhombohedral Sb.", "Our list of phases has no other structure of this formula, so none was compared."], "values": {"formation_energy_eV_per_atom": -0.518, "energy_above_hull_meV_per_atom": 107, "cohesive_energy_eV_per_atom": 4.93, "band_gap_eV": 0.0, "states_at_fermi_level_per_eV_per_atom": 0.67, "unenhanced_sommerfeld_coefficient_mJ_per_K2_per_mol_of_atoms": 1.59, "density_g_per_cm3": 13.49, "volume_Å3_per_atom": 20.11, "magnetic_order": "none", "formation_energy_with_spin_orbit_eV_per_atom": -0.477, "band_gap_with_spin_orbit_eV": 0.0, "states_at_fermi_level_with_spin_orbit_per_eV_per_atom": 0.62, "dimensions_of_bonding": 3, "is_polar": false, "nearest_neighbours_Å": {"Pt–Sb": 2.57, "Sr–Pt": 3.36}, "neighbours": {"Sr": "10 Pt (8 at 3.36 and 2 at 3.62 Å) and 4 Sb at 3.41 Å", "Pt1": "2 Sb at 2.63 Å, 8 Pt at 2.88 Å and 2 Sr at 3.62 Å", "Pt2": "3 Sb (1 at 2.57 and 2 at 2.79 Å), 4 Pt (1 at 2.79, 1 at 2.81 and 2 at 2.88 Å) and 2 Sr at 3.36 Å", "Sb": "7 Pt (2 at 2.57, 1 at 2.63 and 4 at 2.79 Å) and 2 Sr at 3.41 Å"}, "lowest_mixture_of_other_formulas": [{"formula": "SrPt5", "space_group": "P6/mmm", "share_of_atoms": 0.562, "formation_energy_eV_per_atom": -0.601, "structure_is_from": "the Materials Project"}, {"formula": "SrPt4Sb6", "space_group": "C2/c", "share_of_atoms": 0.344, "formation_energy_eV_per_atom": -0.691, "structure_is_by_analogy": true}, {"formula": "PtSb2", "space_group": "Pa-3", "share_of_atoms": 0.094, "formation_energy_eV_per_atom": -0.53, "structure_is_from": "the Materials Project"}], "energy_above_that_mixture_meV_per_atom": 107}, "structure": {"cell": {"a": 4.174, "b": 7.245, "c": 10.639}, "sites": [["Sr", "2a", 0, 0, 0], ["Pt", "2d", 0.5, 0, 0.5], ["Pt", "8l", 0, 0.1925, 0.3679], ["Sb", "4j", 0.5, 0, 0.2531]], "relaxed_in": "r²SCAN", "before_relaxation": {"source": "a calculated one from the Alexandria database", "space_group": "Immm", "cell": {"a": 4.19, "b": 7.301, "c": 10.761}, "sites": [["Sr", "2a", 0, 0, 0], ["Pt", "2d", 0.5, 0, 0.5], ["Pt", "8l", 0, 0.1939, 0.3685], ["Sb", "4j", 0.5, 0, 0.2537]]}}, "notes_on_the_results": {"notes": ["No lower state came from starting with parallel spins."]}, "run_times": {"relaxation_and_ground_state": ["The learned potential PET-MAD, first guess at the structure, which DFT may not use (8 atoms): 12 s on 4 vCPUs (AMD EPYC).", "Our DFT code, r²SCAN single point, 5 runs (8 atoms): from 9 s (288 k-points, light settings) to 19 s (540 k-points) on 4 vCPUs (Intel Xeon), summing to 74 s.", "Our DFT code, r²SCAN relaxation, 2 runs (8 atoms, 4 steps): 5 s (288 k-points) and 29 s (540 k-points) on 16 vCPUs.", "Our DFT code, r²SCAN single point with band energies (8 atoms, 288 k-points, bands at 244 k-points): 17 s on 16 vCPUs (Intel Xeon).", "Our DFT code, r²SCAN single point with density of states (8 atoms, 135 k-points, 1,080-point k-mesh for the density of states): 15 s on 16 vCPUs (Intel Xeon).", "Our DFT code, r²SCAN+SOC single point with density of states (8 atoms, 135 k-points, 1,080-point k-mesh for the density of states): 89 s on 16 vCPUs (Intel Xeon).", "Together these used 47 vCPU-minutes."]}}